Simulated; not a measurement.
{"formula": "MgCu2", "space_group": "Fd-3m", "property": "the elastic constants, and the bulk, shear and Young's moduli", "method": {"name": "small strains, starting from the crystal as relaxed in BEEF-vdW", "program": "VASP 6.6.1", "run_in": "BEEF-vdW", "as_run": ["The strained cells have a Gaussian smearing of 0.1 eV, on a k-mesh whose supercell is about 100 Å across.", "VASP strained the relaxed crystal, in BEEF-vdW."], "in_general": "The cell is strained slightly along each independent direction, its atoms are relaxed, and the elastic constants are read from the stresses, in the ground state's own method and magnetic order. The moduli are Hill's means for a dense polycrystal at 0 K. They say how a perfect crystal gives at first, and nothing of when it yields or breaks. Our DFT code, VASP or ABINIT gives the forces and stresses, and our own scripts fit the constants to them. Outside our DFT code they also relax the atoms, and they correct VASP's stress for its cutoff."}, "notes": ["VASP strained the relaxed crystal, in BEEF-vdW."], "structure": {"origin_choice": 2, "cell": {"a": 7.119}, "sites": [["Mg", "8a", 0.125, 0.125, 0.125], ["Cu", "16d", 0.5, 0.5, 0.5]], "relaxed_in": "BEEF-vdW", "starting_structure": "a measured one from the Crystallography Open Database"}, "values": {"bulk_modulus_in_GPa": 83, "shear_modulus_in_GPa": 34, "Young's_modulus_in_GPa": 91}, "notes_on_the_results": {"notes": ["Elastic constants in GPa (atoms relaxed under strains of about 2%): C₁₁ = 117, C₁₂ = 66.2, C₄₄ = 42.0.", "A polycrystal, by Hill's mean: bulk modulus 83.2 GPa, shear modulus 34.4 GPa, Young's modulus 90.7 GPa, Poisson's ratio 0.32.", "The strained cells have a Gaussian smearing of 0.1 eV, on a k-mesh whose supercell is about 100 Å across. A Gaussian smearing of 0.1 eV, as here, can hide a softness that comes from flat bands at the Fermi level, and this calculation tests neither that width nor its k-mesh."]}, "run_times": {"this_calculation": ["The learned potential PET-OMat, finite-difference Hessian to precondition DFT's relaxation, 2 runs (6 atoms): 7 to 8 s each on 4 vCPUs (AMD EPYC).", "VASP, BEEF-vdW relaxation in a fixed cell for the elastic constants, 2 runs (6 atoms, 20×20×20 k-mesh, 3 steps): 24 to 33 min each on 16 vCPUs (AMD EPYC).", "Together these used 15 vCPU-hours."]}}